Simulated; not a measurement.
{"formula": "BaMoO4", "space_group": "I4_1/a", "property": "relaxed structure and ground state", "method": {"name": "r²SCAN+rVV10", "program": "dft", "in_general": "The crystal is relaxed with density functional theory in a plane-wave PAW code, using r²SCAN+rVV10, with spin. That is r²SCAN, a meta-GGA functional, with the nonlocal rVV10 term for dispersion forces. DFT starts from a learned potential's guess (PET-MAD or PET-OMat) where that lies near the starting structure, and from the starting structure too where the guess goes far. A few collinear magnetic orders are tried wherever a moment survives, and the relaxation keeps the starting symmetry unless such an order lowers it. All this is at 0 K, for perfectly ordered crystals, without zero-point energy, spin–orbit coupling or a Hubbard U."}, "values": {"volume_Å3_per_atom": 16.45, "density_g_per_cm3": 5.0, "formation_energy_eV_per_atom": -2.791, "cohesive_energy_eV_per_atom": 6.06, "band_gap_eV": 4.49, "least_direct_gap_eV": 4.49, "magnetic_order": "none"}, "structure": {"origin_choice": 2, "cell": {"a": 5.586, "c": 12.656}, "sites": [["Ba", "4a", 0, 0.25, 0.125], ["Mo", "4b", 0, 0.25, 0.625], ["O", "16f", 0.1234, 0.0178, 0.7032]], "relaxed_in": "r²SCAN+rVV10", "starting_structure": "a measured one from the Crystallography Open Database", "before_relaxation": {"space_group": "I4_1/a", "origin_choice": 2, "cell": {"a": 5.585, "c": 12.829}, "sites": [["Ba", "4a", 0, 0.25, 0.125], ["Mo", "4b", 0, 0.25, 0.625], ["O", "16f", 0.1146, 0.0217, 0.7]]}}, "measured": ["Measured at 298 K: a = 5.585 Å and c = 12.829 Å (Nogueira et al., Journal of Applied Crystallography, 2013; COD 2300459). The relaxed volume is 1.3% smaller. In the measured cell, the relaxed fractional coordinates put every atom within 0.07 Å of its measured place."], "notes_on_the_results": {"notes": ["Relaxed BaMoO₄: space group I4_1/a, 12 atoms in the primitive cell, 16.45 Å³ per atom, 5.00 g/cm³", "Neighbours: Ba has 8 O (4 at 2.73 and 4 at 2.76 Å) [BaO₈ triangular dodecahedron]. Mo has 4 O at 1.77 Å [MoO₄ tetrahedron]. O has 1 Mo at 1.77 Å and 2 Ba at 2.73 and 2.76 Å. The shortest Ba–Mo distance is 3.95 Å.", "Formation energy: −2.791 eV per atom, from bcc Ba (space group Im-3m), bcc Mo (space group Im-3m) and O₂ molecules.", "Magnetism: no moments survive from a start with parallel spins.", "Band gap (r²SCAN+rVV10): 4.49 eV, direct, at Γ."]}, "run_times": {"this_calculation": ["r²SCAN+rVV10 single point, 2 runs (12 atoms): 10 s (200 k-points) and 71 s (4×4×4 k-mesh, spin-polarised) on 4 vCPUs (Intel Xeon).", "r²SCAN+rVV10 relaxation (12 atoms, 4×4×4 k-mesh, 7 steps): 20 s on 16 vCPUs (Intel Xeon).", "r²SCAN+rVV10 single point with band energies, 2 runs (12 atoms, 4×4×4 k-mesh): 10 s (bands at 3 k-points) and 35 s (bands at 44 k-points) on 4 vCPUs (Intel Xeon).", "Together these used 14 vCPU-minutes."]}}